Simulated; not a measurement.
{"formula": "BiV3O9", "space_group": "C222_1", "property": "spin–orbit splittings at the band edges", "method": {"name": "r²SCAN with spin–orbit coupling", "program": "dft", "known_error": "In our tests on 11 semiconductors with no atom heavier than tellurium, r²SCAN's split-off energies were typically 5% under the measured ones (in Carrier and Wei, arXiv:cond-mat/0403409), while its gaps are usually too narrow, and its spin splittings have had only one test against measurement (Sakano et al., arXiv:1205.3005)."}, "notes": ["The bands, and so the gap, were made self-consistent with spin–orbit coupling, with no atom moved.", "Coordinates of k are in the reciprocal axes of the conventional cell.", "The remaining notes are on the crystal's structure and ground state.", "With spin–orbit coupling a gap in r²SCAN is usually too narrow, so it needn't be nearer the real one than the gap without."], "values": {"r²SCAN_gap_without_the_coupling_eV": 2.87, "r²SCAN_gap_with_the_coupling_eV": 2.74, "valence_top_at": "near k = (0, 0, 0.33)", "conduction_bottom_at": "near k = (0, 1, 0.46)", "valence_spin_splitting_meV": 7, "valence_spin_splitting_coefficient_α_eV_Å": 0.06, "conduction_spin_splitting_meV": 8, "conduction_spin_splitting_coefficient_α_eV_Å": 0.12}, "structure": {"cell": {"a": 8.997, "b": 11.779, "c": 7.521}, "sites": [["Bi", "4a", 0.1235, 0, 0], ["V", "4a", 0.7429, 0, 0], ["V", "8c", 0.0279, 0.3239, 0.468], ["O", "4b", 0, 0.3719, 0.25], ["O", "8c", 0.0147, 0.186, 0.4767], ["O", "8c", 0.1265, 0.3884, 0.9262], ["O", "8c", 0.1513, 0.0259, 0.6783], ["O", "8c", 0.1939, 0.3729, 0.5366]], "relaxed_in": "r²SCAN", "starting_structure": "a calculated one from the Alexandria database"}, "ground_state": {"method": "r²SCAN", "program": "dft", "energy_above_hull_meV_per_atom": 44, "magnetic_order": "none"}, "notes_on_the_results": {"notes": ["Without the coupling, neither edge is a threefold level that lies clear of the other bands, so no split-off energy is given.", "Spins at the valence edge: the band's two branches lie 6.6 meV apart. The edge lies 0.139 Å⁻¹ from the zone-boundary point k = (0, 0, 0.5), where time reversal makes them meet, and 2.2 meV higher than the band there. Near that point they part by 2αk, with a linear coefficient α of 0.06 eV Å along [0 0 1] and next to nothing across it. The spins keep mostly to one axis, along [0 0 1]. Their component along it makes up 100% of their squared length, with each direction of k weighted by its splitting squared. Rashba's pattern makes up 0% of the spins' squared length, with the same weights.", "Spins at the conduction edge: the band's two branches lie 8.2 meV apart. The edge lies 0.035 Å⁻¹ from the zone-boundary point k = (0, 1, 0.5), where time reversal makes them meet, and 2.5 meV lower than the band there. Near that point they part by 2αk, with a linear coefficient α of 0.12 eV Å along [0 0 1] and next to nothing across it. The spins keep mostly to one axis, along [0 0 1]. Their component along it makes up 100% of their squared length, with each direction of k weighted by its splitting squared. Rashba's pattern makes up 0% of the spins' squared length, with the same weights.", "The remaining notes are on the crystal's structure and ground state.", "Without spin–orbit coupling, a wide gap in r²SCAN of an oxide of Bi is typically within about 10% of the measured edge of absorption."]}, "run_times": {"this_property": ["r²SCAN+SOC single point with band energies (26 atoms, 3×3×3 k-mesh, with a search for the band edges over many further k-points): 81 s on 16 vCPUs (AMD EPYC)."]}}